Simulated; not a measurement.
{"formula": "Ta3B4", "space_group": "Immm", "property": "surface energy and work function", "of": {"face": "(0 1 1)", "terminations": ["half a plane of Ta, with B at 0.58 Å beneath it as cut", "half a plane of Ta, with Ta at 0.59 Å and Ta at 1.18 Å beneath it as cut"]}, "method": {"name": "r²SCAN on a slab", "program": "dft", "known_error": "In our r²SCAN tests, work functions were 0.2 eV too low on average and up to 0.7 (37 faces of 16 crystals), and five elements' mean surface energies within 21% of measurement; compounds' are untested."}, "notes": ["The surface stress is rough: in our test on one face of a metal, it went from 0.8 to 1.9 N/m with the mesh and the thickness.", "The cut leaves half of one plane on each side, and a face that ends in a whole plane can have very different values.", "The cut breaks 55.4 Ta–B (2.36 to 2.54 Å) and 26.6 Ta–Ta (2.91 to 3.29 Å) bonds per nm², for the two new faces together.", "The slab's two sides differ, so its energy and stress are their means, and any pair of numbers is in the order of the terminations.", "The slab is bare and stoichiometric. A learned potential (PET-OMat) chose its cut and starting positions, from which r²SCAN relaxed it, with its middle held. A reconstruction may have been missed, and no other thickness was tried.", "The values leave out spin–orbit coupling."], "values": {"mean_surface_energy_J_per_m2": 3.82, "work_function_eV": [4.5, 4.22], "mean_tensile_surface_stress_averaged_over_directions_N_per_m": 3.4, "outer_atoms_move_out_from_slab_middle_A": [{"Ta": -0.12}, {"Ta": -0.09}]}, "structure": {"cell": {"a": 3.134, "b": 3.285, "c": 14.01}, "sites": [["Ta", "2a", 0, 0, 0], ["Ta", "4j", 0.5, 0, 0.1852], ["B", "4i", 0, 0, 0.4358], ["B", "4j", 0.5, 0, 0.3666]], "relaxed_in": "r²SCAN", "starting_structure": "a calculated one from the Materials Project", "slab": {"atoms": 56, "thickness_A": 12.8, "surface_cell": {"a": 3.13, "b": 14.39, "gamma": 90.0}}}, "ground_state": {"method": "r²SCAN", "program": "dft", "energy_above_hull_meV_per_atom": 0, "magnetic_order": "none"}, "notes_on_the_results": {"notes": ["Another cut of this face gives 3.7 J/m², as the mean of its two sides."]}, "run_times": {"this_property": ["The learned potential PET-OMat, first guess at the structure, which DFT may not use (7 atoms): 8 s on 4 vCPUs (AMD EPYC).", "The learned potential PET-OMat, screening and relaxations of candidate slabs, 3 runs (at most 112 atoms): from 27 s (1 face) to 2.3 min (14 faces) on 16 vCPUs, summing to 3.3 min.", "r²SCAN relaxation in a fixed cell, 4 runs (cell with vacuum): from 10 s (14 atoms, 132 k-points, 5 steps) to 1.8 min (56 atoms, 36 k-points, 7 steps) on 16 vCPUs (AMD EPYC), summing to 3.1 min.", "r²SCAN single point, 8 runs: from 12 s (14 atoms, 306 k-points, cell with vacuum) to 88 s (56 atoms, 72 k-points, cell with vacuum) on 16 vCPUs (AMD EPYC), summing to 4.4 min.", "Together these used 2.9 vCPU-hours.", "These runs were for 4 cuts of its faces together."]}}